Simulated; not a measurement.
{"formula": "Fe2CrGa", "space_group": "F-43m", "property": "magnetic ground state among collinear orders", "method": {"name": "r²SCAN", "program": "dft", "known_error": "On metals of V to Ni other than oxides and halides in our tests, it told rightly whether a magnet has a net moment or is an antiferromagnet in 82 of 96, made strong magnets' net moments 14% too large on average, and gave moments to 13 of 22 that have no magnetic order. Its competing phases and elements may have used any of our builds. Put on one zero, their energies agreed within 0.13 meV per atom in nine of ten, but about one magnetic run in fifty ended in another state."}, "notes": ["The moments are spins alone, and a site's is that within a sphere whose radius is about 0.4 of its atom's shortest bond.", "A label such as Fe1 counts that element's sites, in the structure's order.", "Moments that are too large can reverse the polarisation's sign, as they do in iron.", "r²SCAN puts the magnetic metals Cr, Fe and Co too low in energy beside many of their compounds, so one that has been made can seem unstable, most of all where that element is among its competing phases.", "In our tests r²SCAN made most magnetic metals' net moments too large, a few by over half. A weak moment can be several times too large, and even a large one may not be real."], "caution": "Some of these results are doubtful; see the notes after them.", "values": {"magnetic_order": "ferrimagnetic", "kind_of_order_is_decided_in_this_method": true, "net_moment_μB_per_formula_unit": 1.93, "magnetisation_T": 0.44, "site_moments_μB": {"Fe1": 2.29, "Fe2": 2.85, "Cr": -2.84}, "spin_polarisation_at_fermi_level_percent": -45, "list_of_orders": [{"order": "the ground state's order (spins opposed in none of the Fe1–Fe2 pairs at 2.54 Å, all of the Cr–Fe2 pairs at 2.54 Å and all of the Cr–Fe1 pairs at 2.93 Å)", "energy_meV_per_magnetic_atom": -112}, {"order": "spins opposed in 1/4 of the Fe1–Fe2 pairs at 2.54 Å, 3/4 of the Cr–Fe2 pairs at 2.54 Å and half of the Cr–Fe1 pairs at 2.93 Å", "energy_meV_per_magnetic_atom": -41}, {"order": "parallel spins", "energy_meV_per_magnetic_atom": 0}, {"order": "spins opposed in all of the Fe1–Fe2 pairs at 2.54 Å, all of the Cr–Fe2 pairs at 2.54 Å and none of the Cr–Fe1 pairs at 2.93 Å", "energy_meV_per_magnetic_atom": 146}]}, "measured": ["Measured on Fe2CrGa (L2_1, Fm-3m): saturation moment per atom 0.65 μB."], "structure": {"cell": {"a": 5.875}, "sites": [["Fe", "4a", 0, 0, 0], ["Fe", "4c", 0.25, 0.25, 0.25], ["Cr", "4b", 0.5, 0.5, 0.5], ["Ga", "4d", 0.75, 0.75, 0.75]], "relaxed_in": "r²SCAN", "starting_structure": "a calculated one from the Open Quantum Materials Database"}, "ground_state": {"method": "r²SCAN", "program": "dft", "energy_above_hull_meV_per_atom": 111}, "notes_on_the_results": {"notes": ["By their coarse meshes of k-points, the list's energies can be several meV off.", "The polarisation is averaged over about 0.1 eV, and is negative since it favours the minority spin.", "Spins are opposed in all of the Cr–Fe2 pairs at 2.54 Å and in none of the Fe1–Fe2 pairs at 2.54 Å.", "This is the lowest state found from 16 collinear starts. The list's distances and energies, per Fe or Cr atom, are from rougher runs with fewer k-points, on the structure relaxed from parallel spins. With the two compared states relaxed and with the full k-points, this state lies 111 meV per Fe or Cr atom below parallel spins. The list leaves out further states, from +19.8 up."]}}